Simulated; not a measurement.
{"property": "adsorption energy", "adsorbate": "GaMe3", "adsorbate_name": "trimethylgallium", "adsorbate_formula": "C3H9Ga", "surface": "bare wurtzite ZnO(10-10)", "series": ["Adsorption of compounds of Ga on bare wurtzite ZnO(10-10), changing the ligands", "Adsorption of the compounds MMe3 on bare wurtzite ZnO(10-10), changing the central atom M", "Adsorption of GaMe3 on the bare nonpolar faces of hexagonal semiconductors, changing the compound", "Adsorption of GaMe3 on bare oxides, changing the oxide", "Adsorption of GaMe3 on wurtzite ZnO(10-10), changing how the surface is ended"], "definition": "The energy of the slab with one adsorbate, less those of the relaxed clean slab and the free adsorbate, so that a negative one means binding. It has no zero-point, thermal or spin–orbit term.", "method": "Plane-wave PAW DFT, with a dipole correction and Gaussian smearing of 0.01 eV, extrapolated to none. r²SCAN+rVV10 relaxed the slabs at a cutoff of 570 eV with the Γ point. rev-vdW-DF2, RPBE-D3, HSE06-D3 and ωB97M-V are self-consistent single points on those structures, at 510 eV (570 for ωB97M-V). D3 is the dftd3 library's, with zero damping for RPBE and Becke–Johnson damping for HSE06. The free adsorbate is in a box, at Γ, relaxed from a conformer that the learned potential OrbMol chose. The DFT code's cutoffs are the middle of a smooth edge, and its single points have its search for lower electronic states. The slab's runs have no spin, and that with the adsorbate was tested for a magnetic state.", "slab": "The slab was cut from the bulk crystal, with 4 bilayers, of which the lowest 2 are held. Its back is bare and relaxed. Its cell has 64 Zn and 64 O, and one adsorbate on one side, which is 0.75 per nm².", "search": "The learned potential PET-MAD with D3 and another learned potential proposed poses from 240 starts and 48 further moves. DFT took a few steps in 8 trials, and went on to relax 3. The search was for the whole molecule, and didn't look for its reactions, whose products may lie much lower. Starts were put in contact, so a barrier may lie between the gas and a structure here.", "known_errors": "Against 25 measured energies of small molecules on bare MgO, TiO₂ and ZnO, r²SCAN+rVV10 passed our check. It missed them by 0.12 eV on average (20% of their mean), always binding too strongly, and changes between like cases by 0.08 eV (23%). The other methods' errors in the energies were 9% in rev-vdW-DF2, 17% in RPBE-D3, 24% in HSE06-D3 and 19% in ωB97M-V. None of those adsorbates had Ga, so this case counts as unchecked. In 76 adsorptions of molecules on silicon and, less often, its oxide and nitride, mostly weak ones, the mean differences from our values corrected to CCSD(T) were 8% (0.05 eV) for r²SCAN+rVV10, 10% for rev-vdW-DF2, 12% for ωB97M-V, 15% for RPBE-D3 and 17% for HSE06-D3. In 70 random cases, two searches that were at least as thorough as this one differed by over 0.05 eV in five (by up to 1.2 eV, or about 50%), and in a sixth only one of them found a minimum with the molecule whole. So a lower structure is missed in a few per cent or more. In 25 cases, 1.3 to 2 times the area moved the energy by 0.02 eV on average (1%), and 0.19 at most. In 27 cases on nine crystalline faces, a slab half as thick again moved it by 0.01 eV on average (1%) and 0.08 at most, but on rutile TiO₂(110) the thickness moved it by up to 0.3 eV (12%).", "doubts": ["Some of these results are doubtful; see the notes after them."], "adsorption_energy_eV": {"r²SCAN+rVV10": -1.77, "rev-vdW-DF2": -1.48, "RPBE-D3": -1.64, "HSE06-D3": -1.82, "ωB97M-V": -1.75}, "agreement": "The 5 functionals agree on the sign. They span 0.34 eV, or 19% of r²SCAN+rVV10's value.", "in_r²SCAN+rVV10": {"geometry": {"about": "A bond here is a distance within 0.4 Å of the sum of two covalent radii, or 0.3 Å with H.", "binding": "Its Ga is bonded to 1 O of the surface; 1 of its C is bonded to 1 Zn of the surface.", "bonds_to_the_surface": {"adsorbate Ga (which had bonds to 3 C) to surface O (which had bonds to 3 Zn)": {"ang": [1.94], "bond_index_ICOBI": [0.58]}, "adsorbate C (which had bonds to 1 Ga and 3 H) to surface Zn (which had bonds to 3 O)": {"ang": [2.05], "bond_index_ICOBI": [0.3]}}, "height_of_its_lowest_Ga_over_the_outermost_O_ang": 1.99, "its_most_changed_bonds_free_and_adsorbed_ang": {"Ga–C": [[1.96, 2.348], [1.96, 1.953], [1.96, 1.956]], "C–H": [[1.09, 1.1], [1.09, 1.095], [1.093, 1.089], [1.093, 1.096]]}, "angles_free_and_adsorbed_deg": {"at its bonded Ga": [[119.9, 120.0, 120.1], [101.5, 108.3, 123.1]]}, "largest_move_in_the_slab_but_for_H_ang": {"Zn": 0.54}, "shortest_distance_to_its_periodic_images_ang": 5.72}, "parts_of_the_energy_eV": {"straining_the_slab": 0.67, "straining_the_adsorbate": 1.67, "between_its_periodic_images_without_the_slab": -0.01, "joining_the_two_in_those_shapes": -4.1}, "rVV10's_term_within_the_whole_eV": -0.39, "bader_charges_e": {"net_on_the_adsorbate's_atoms": 0.15, "at_its_closest_bonds_before_and_after": {"adsorbate Ga (which had bonds to 3 C)": [1.31, 1.44], "surface O (which had bonds to 3 Zn)": [-1.24, -1.32], "adsorbate C (which had bonds to 1 Ga and 3 H)": [-0.41, -0.51], "surface Zn (which had bonds to 3 O)": [1.25, 1.18]}}, "dipole_of_the_free_adsorbate_debye": 0.0, "shift_of_the_vacuum_level_on_adsorption_eV": -0.1, "other_relaxed_structures": [{"binding": "Its Ga is bonded to 1 O of the surface.", "closest_bonds": ["adsorbate Ga (which had bonds to 3 C) to surface O (which had bonds to 3 Zn), 2.04 Å"], "energy_from_the_same_zero_eV": -1.67}], "structure": {"about": "In Å, from the slab's nearest atom, with z along the outward normal.", "cell_ang": [[12.903, 0.0, 0.0], [0.0, 10.392, 0.0], [0.0, 0.0, 30.0]], "adsorbate": ["Ga 0.00 -0.10 1.94", "C -1.74 0.44 2.66", "H -1.73 0.35 3.75", "H -2.58 -0.11 2.25", "H -1.91 1.50 2.43", "C 1.70 0.47 2.70", "H 1.73 1.56 2.74", "H 2.56 0.12 2.12", "H 1.79 0.10 3.73", "C 0.17 -2.44 2.11", "H -0.43 -2.14 2.99", "H -0.21 -3.45 1.91", "H 1.20 -2.55 2.43"], "nearest_atoms_of_the_slab": ["O 0.00 0.00 0.00", "Zn 0.01 -2.05 0.10", "O 3.23 -0.06 -0.09", "O -3.23 -0.06 -0.09", "O 0.00 -5.22 -0.03", "Zn 1.63 0.55 -0.91", "Zn -3.21 -1.88 -0.41", "O -1.55 -2.62 -0.97", "Zn 3.21 -1.88 -0.41", "Zn -1.60 -4.59 -0.87", "Zn -1.62 0.55 -0.91", "O 1.56 -2.62 -0.98", "Zn 1.61 -4.59 -0.86", "O -1.61 2.53 -1.00", "Zn -3.21 3.36 -0.39", "Zn 4.84 0.57 -0.87", "O 1.61 2.52 -1.00", "Zn 0.00 3.37 -0.40"]}}, "orbital_levels_from_the_vacuum_eV": {"about": "A thin slab's edges differ from a thick crystal's, and may be those of either face. An empty level within 1.2 eV of the vacuum is left out.", "r²SCAN+rVV10": {"clean_slab_over_the_whole_zone": {"highest_filled": -5.9, "lowest_empty": -4.64}, "free_adsorbate": {"highest_filled": -6.41}, "with_the_adsorbate_on_the_mesh": {"highest_filled": -5.82, "lowest_empty": -4.52, "shares_of_those_on_the_adsorbate": [0.0, 0.01]}}, "HSE06": {"clean_slab_over_the_whole_zone": {"highest_filled": -6.7, "lowest_empty": -4.16}, "free_adsorbate": {"highest_filled": -7.02}, "with_the_adsorbate_on_the_mesh": {"highest_filled": -6.67, "lowest_empty": -4.09, "shares_of_those_on_the_adsorbate": [0.0, 0.01]}}}, "notes_on_the_results": {"doubts": ["It counts as whole, but has 1 Ga–C bond stretched by over 18%, and so has gone part of the way to a reaction."]}, "runs_below": "They are those on the slab with its adsorbate, and any that ran out of memory. The references' had like inputs, and are left out with their warnings. The first steps were stopped after six on purpose, which the DFT code can call a failure.", "run_times": ["relaxations with a learned potential, and not DFT (141 atoms): 44 s on one shared H100.", "search for poses with the learned potential PET-MAD-S 1.6.0 and D3 (141 atoms): 1,026 s on 16 vCPUs (Intel Xeon).", "r²SCAN+rVV10 first steps from several poses in the DFT code, 2 runs (141 atoms): 395 to 423 s each on 8 vCPUs (AMD EPYC).", "r²SCAN+rVV10 relaxation, 3 runs (141 atoms): 36 to 307 s each on 8 vCPUs (AMD EPYC).", "r²SCAN+rVV10 single point, 2 runs (141 atoms): 153 to 240 s each on 8 vCPUs (AMD EPYC).", "rev-vdW-DF2 and RPBE single points (141 atoms): 80 s on 8 vCPUs (AMD EPYC).", "HSE06 single point (141 atoms): 16 s on one H200.", "ωB97M-V single point (141 atoms): 21 s on one H200."]}